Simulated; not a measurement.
{"formula": "K4HgBi2", "space_group": "R-3m", "property": "relaxed structure and formation energy", "method": {"name": "r²SCAN+rVV10", "program": "our DFT code"}, "notes": ["A learned potential took the relaxation's first steps, and DFT finished it. No distortion of lower symmetry was looked for, except any that an order of spins or orbitals brings, so the crystal may be unstable against one.", "The values with spin–orbit coupling rest on a further run, with no atom moved. All the others leave it out. In our tests on six compounds, our DFT code and VASP differed by 0.01 eV per atom on average in the coupling's effect on the formation energy.", "The hull is built from a list of measured and predicted phases of these elements, in the same method. Most of those were relaxed by a learned potential and then loosely by DFT, which in a few left the potential's cell as it was.", "Without spin–orbit coupling, which lowers free atoms of Tl, Pb, Bi and Po, the cohesive energy is too high.", "A label such as K1 counts that element's sites, in the structure's order.", "The formation energy is relative to bcc K, solid Hg and rhombohedral Bi.", "Its two gaps alone don't show whether spin–orbit coupling has inverted the bands.", "Without spin–orbit coupling, the gap in r²SCAN+rVV10 of a compound of Pb, Bi or Po can be far wider than the real one, as it is in PbTe and Bi₂Te₃.", "With spin–orbit coupling a gap in r²SCAN+rVV10 is usually too narrow, unless the bands are inverted, so it needn't be nearer the real one than the gap without."], "structure": {"cell": {"a": 6.038, "c": 30.16}, "sites": [["K", "6c", 0, 0, 0.2081], ["K", "6c", 0, 0, 0.3833], ["Hg", "3a", 0, 0, 0], ["Bi", "6c", 0, 0, 0.0907]], "relaxed_in": "r²SCAN+rVV10", "before_relaxation": {"source": "a calculated one from the Open Quantum Materials Database", "space_group": "R-3m", "cell": {"a": 6.158, "c": 30.713}, "sites": [["K", "6c", 0, 0, 0.209], ["K", "6c", 0, 0, 0.3867], ["Hg", "3a", 0, 0, 0], ["Bi", "6c", 0, 0, 0.0911]]}}, "values": {"formation_energy_eV_per_atom": -0.471, "energy_above_hull_meV_per_atom": 14, "cohesive_energy_eV_per_atom": 1.83, "band_gap_eV": 0.74, "gap_is_direct": false, "least_direct_gap_eV": 0.77, "density_g_per_cm3": 4.05, "volume_Å3_per_atom": 45.35, "magnetic_order": "none", "formation_energy_with_spin_orbit_eV_per_atom": -0.483, "band_gap_with_spin_orbit_eV": 0.35, "least_direct_gap_with_spin_orbit_eV": 0.35, "dimensions_of_bonding": 3, "is_polar": false, "nearest_neighbours_Å": {"Hg–Bi": 2.74, "K–Bi": 3.54}, "neighbours": {"K1": "4 Bi (1 at 3.54 and 3 at 3.64 Å) and 6 K (3 at 4.16 and 3 at 4.29 Å)", "K2": "3 Bi at 3.70 Å, 3 Hg at 3.80 Å and 6 K (3 at 4.16 and 3 at 4.61 Å)", "Hg": "2 Bi at 2.74 Å (180° apart) and 6 K at 3.80 Å", "Bi": "1 Hg at 2.74 Å and 7 K (1 at 3.54, 3 at 3.64 and 3 at 3.70 Å)"}, "lowest_mixture_of_other_formulas": [{"formula": "K3Bi", "space_group": "P6_3/mmc", "share_of_atoms": 0.468, "formation_energy_eV_per_atom": -0.507, "structure_is_from": "the Materials Project"}, {"formula": "K3Hg4Bi2", "space_group": "C2/m", "share_of_atoms": 0.273, "formation_energy_eV_per_atom": -0.357, "structure_is_from": "Alexandria"}, {"formula": "K6HgBi5", "space_group": "Pmmn", "share_of_atoms": 0.26, "formation_energy_eV_per_atom": -0.465, "structure_is_by_analogy": true}], "energy_above_that_mixture_meV_per_atom": -16}, "notes_on_the_results": {"notes": ["The crystal lies 14 meV per atom above another structure of this formula, one built by analogy with a form of K₄ZnBi₂, in space group C222_1. That structure has a formation energy of −0.484 eV per atom and 41.1 Å³ per atom, and is listed with 14 atoms in its primitive cell. On its own mesh of k-points, that structure's gap is 0.9 eV in r²SCAN+rVV10 (a full calculation, which looks between those k-points, may find it up to 1 eV narrower, or closed).", "No moments survive from a start with parallel spins.", "The band gap is indirect, from the zone-boundary point k = (0, 0.5, 1) to Γ. The least direct gap lies at Γ. Here k is in the reciprocal axes of the conventional cell."], "on_the_method": {"known_error": "On compounds with a large volume per atom in our tests, it missed measured formation enthalpies by 0.06 eV per atom and volumes by 1.7% on average. Its competing phases and elements may have used any of our builds. Put on one zero, their energies agreed within 0.13 meV per atom in nine of ten, but about one magnetic run in fifty ended in another state."}}, "run_times": {"relaxation_and_ground_state": ["The learned potential PET-MAD, first guess at the structure, which DFT may not use (7 atoms): 14 s on 4 vCPUs (AMD EPYC).", "Our DFT code, r²SCAN+rVV10 single point, 3 runs (7 atoms): from 8 s (32 k-points) to 16 s (200 k-points) on 4 vCPUs (Intel Xeon), summing to 38 s.", "Our DFT code, r²SCAN+rVV10 relaxation (7 atoms, 64 k-points, 6 steps): 23 s on 4 vCPUs (Intel Xeon).", "Our DFT code, r²SCAN+rVV10 relaxation (7 atoms, 108 k-points, 2 steps): 6 s on 16 vCPUs (Intel Xeon).", "Our DFT code, r²SCAN+rVV10 single point with band energies, 2 runs (7 atoms, 75 k-points): 15 s (bands at 22 k-points) and 18 s (bands at 48 k-points) on 4 vCPUs (Intel Xeon).", "Our DFT code, r²SCAN+rVV10+SOC single point with band energies, 2 runs (7 atoms, 32 k-points): 10 s (bands at 7 k-points) and 11 s (with a search for the band edges over many further k-points) on 16 vCPUs (Intel Xeon).", "Together these used 14 vCPU-minutes."]}}